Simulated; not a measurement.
{"formula": "Pd2PtGe", "space_group": "P4/mmm", "property": "plasma frequency and Fermi velocity", "method": {"name": "r²SCAN", "program": "The DFT code and BoltzTraP2 26.3.1", "known_error": "In our tests on 28 metals, its plasma frequencies missed the measured ones by 13% in the median and were mostly too high, most of all in the magnets Fe and FeSn, at 1.7 and 2.6 times the measured."}, "notes": ["BoltzTraP2 interpolated the bands from 2028 irreducible k-points. The sums over the Fermi surface are at 300 K, without spin–orbit coupling. The plasma frequency is Drude's, unscreened. All electrons are taken to have one mean free path λ, which isn't calculated. Correlations that make electrons heavier are left out."], "values": {"plasma_frequency_eV": 2.31, "rms_fermi_velocity_1e5_m_per_s": 3.53, "resistivity_times_mean_free_path_1e-16_ohm_m2": 33.7, "lowest_plasma_frequency_eV": 2.21, "highest_plasma_frequency_eV": 2.5, "resistivity_times_mean_free_path_along_best_axis_1e-16_ohm_m2": 26.8, "resistivity_times_mean_free_path_along_worst_axis_1e-16_ohm_m2": 38.6}, "structure": {"cell": {"a": 3.877, "c": 3.964}, "sites": [["Pd", "2e", 0, 0.5, 0.5], ["Pt", "1a", 0, 0, 0], ["Ge", "1c", 0.5, 0.5, 0]], "relaxed_in": "r²SCAN", "starting_structure": "a calculated one from the Alexandria database"}, "ground_state": {"method": "r²SCAN", "program": "dft", "energy_above_hull_meV_per_atom": 82, "magnetic_order": "none"}, "notes_on_the_results": {"notes": ["The plasma frequency is 2.21 eV in the ab plane and 2.50 along c, with a root mean square of 2.31. On their own k-mesh, these sums have 0.24 states per eV and atom at the Fermi level.", "The resistivity times λ is 38.6 × 10⁻¹⁶ Ω m² in the ab plane and 26.8 along c, with a harmonic mean of 33.7.", "The remaining notes are on the crystal's structure and ground state.", "Another structure of this formula, one from Alexandria in space group Fmmm, lies 66 meV per atom below the crystal."]}, "run_times": {"this_property": ["r²SCAN single point with band energies, 6 runs (4 atoms, 686 k-points): from 10 s (bands at 320 k-points) to 15 s (bands at 765 k-points) on 4 vCPUs (AMD EPYC), summing to 69 s.", "r²SCAN single point with band energies (4 atoms, 686 k-points, bands at 2,028 k-points): 15 s on 16 vCPUs (AMD EPYC).", "BoltzTraP2, band interpolation and Boltzmann transport, 4 runs (4 atoms, 5 bands): from 5 s (308 irreducible k-points) to 28 s (2,028 irreducible k-points) on 4 vCPUs (Intel Xeon), summing to 47 s.", "Together these used 12 vCPU-minutes."]}}